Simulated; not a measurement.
{"formula": "VP", "space_group": "P6_3/mmc", "property": "surface energy and work function", "of": {"face": "(1 0 -1 1)", "terminations": ["V, with P at 1.07 Å beneath it as cut", "P, with V at 0.21 Å beneath it as cut"]}, "method": {"name": "r²SCAN on a slab", "program": "dft", "known_error": "In our r²SCAN tests on four faces of Fe and Ni, work functions were 0.25 to 1.0 eV too low, and Fe's mean surface energy matched measurement; other magnets' are untested."}, "notes": ["The slab was started in the crystal's magnetic order, and no other was tried at the face.", "The surface stress is rough: in our test on one face of a metal, it went from 0.8 to 1.9 N/m with the mesh and the thickness.", "The moments are sizes, for each element's outermost atoms, however deep those lie. Each is within a sphere whose radius is about 0.4 of its atom's shortest bond, so a change in that bond at the face changes the value by that alone.", "The slab's two sides differ, so its energy and stress are their means, and any pair of numbers is in the order of the terminations.", "The slab is bare and stoichiometric. A learned potential (PET-OMat) chose its cut and starting positions, from which r²SCAN relaxed it, with its middle held. A reconstruction may have been missed, and no other thickness was tried.", "The remaining notes are on the crystal's structure and ground state.", "A non-collinear magnetic order, of which none was calculated, may be lower.", "r²SCAN can give a metal moments that are too large, or that the real one lacks, and can choose the wrong order."], "caution": "The crystal's structure or ground state is in some doubt; see the notes after the results.", "structure": {"cell": {"a": 3.267, "c": 6.054}, "sites": [["V", "2a", 0, 0, 0], ["P", "2c", "1/3", "2/3", 0.25]], "relaxed_in": "r²SCAN", "starting_structure": "a measured one from the Crystallography Open Database", "slab": {"atoms": 40, "thickness_A": 12.8, "surface_cell": {"a": 6.54, "b": 6.87, "gamma": 76.4}}}, "values": {"mean_surface_energy_J_per_m2": 2.03, "work_function_eV": [3.69, 4.98], "mean_tensile_surface_stress_averaged_over_directions_N_per_m": 0.6, "outer_atoms_move_out_from_slab_middle_A": [{"V": -0.16}, {"P": -0.02}], "moment_within_spheres_of_topmost_atoms_μB": [{"V": 1.68}, {"V": 0.66}], "their_moment_within_spheres_in_the_crystal_μB": [{"V": 1.14}, {"V": 1.14}]}, "ground_state": {"method": "r²SCAN", "program": "dft", "energy_above_hull_meV_per_atom": 0, "magnetic_order": "antiferromagnetic"}, "notes_on_the_results": {"notes": ["The cut breaks 22.9 V–P (2.42 Å) and 22.9 V–V (3.03 to 3.27 Å) bonds per nm², for the two new faces together.", "Another cut of this face gives 2.02 J/m².", "The remaining notes are on the crystal's structure and ground state.", "Only estimates put some other structures of this formula higher, so one may still be lower. They rest partly on a stored DFT result in the DFT code's r²SCAN+rVV10, shifted by a fit to the scale of the DFT code's r²SCAN, and partly on a structure that a learned potential relaxed, and DFT didn't.", "In its magnetic order, a distortion strains the crystal by up to 0.3%, which is averaged out in the structure that is given."]}, "run_times": {"this_property": ["The learned potential PET-OMat, first guess at the structure, which DFT may not use (8 atoms): 10 s on 4 vCPUs (AMD EPYC).", "The learned potential PET-OMat, screening and relaxations of candidate slabs, 3 runs (at most 96 atoms): from 22 s (1 face) to 2.7 min (13 faces) on 16 vCPUs, summing to 4.3 min.", "r²SCAN relaxation in a fixed cell, 4 runs (spin-polarised, cell with vacuum): from 22 s (16 atoms, 72 k-points, 4 steps) to 3.0 min (80 atoms, 18 k-points, 5 steps) on 16 vCPUs (AMD EPYC), summing to 7.9 min.", "r²SCAN single point, 8 runs (spin-polarised): from 13 s (8 atoms, 1,836 k-points) to 3.7 min (80 atoms, 36 k-points, cell with vacuum) on 16 vCPUs (AMD EPYC), summing to 12 min.", "Together these used 6.3 vCPU-hours.", "These runs were for 4 cuts of its faces together."]}}